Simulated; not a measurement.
{"formula": "Am4Se7S", "space_group": "P1", "property": "orbital make-up of the electronic states", "method": {"name": "r²SCAN, with Löwdin's projections of the states", "program": "our DFT code", "known_error": "In our tests on 61 crystals, our DFT code and VASP agreed within 0.05 eV on a centre and 1 point on a share nine times in ten, but another choice of orbitals often changes a share by 10 to 60% of itself, and typically moves a centre by 0.1 eV, or by 0.3 for an early metal's d and 0.7 for a metal's p."}, "notes": ["Our DFT code projects the states on free atoms' orbitals, made orthogonal by Löwdin's method, and our own script averages over energy, so counts and shares are approximate.", "A shell's centre is the mean energy of the middle 80% of its filled states, over all its element's atoms, and its marks are the means around their 10% and 90% points. Its count includes its share of the bonds, so a formally empty shell has one too.", "Energies are from the Fermi level, and states are counted down to −12 eV, or −17 for Am 6d, Se 4p and S 3p. A shell may have gaps between its marks, so its centre is a mean and needn't be a level. Weight in a distant band can pull a mark far out, and the centre too.", "In reality the 5f states of Am are much changed by spin–orbit coupling and by correlation, which are left out, so their figures are only a rough guide.", "Densities of states are of both spins, and are converged to about 5%, except beside narrow peaks and in dips. Those at the Fermi level are averaged over about 0.1 eV, so beside a steep edge they take in its tail.", "The rest of the states lies in shells that aren't named, such as most elements' outer s, or in no orbital, as between the atoms. Most metals' empty p shells aren't projected on, so their neighbours' counts and shares take in part of that weight.", "The d shell of Am is wide enough to take in part of the neighbours' states, so its weight in the filled states and at the Fermi level can be too high.", "These states are calculated without spin–orbit coupling, which would split Se 4p.", "The remaining notes are on the crystal's structure and ground state.", "Nearly all the compounds of Am from which the hull is built are copies of like elements' compounds, so a missing competing phase is likelier than usual.", "A partly filled 5f shell has several states in r²SCAN, and a calculation can end in one that is up to 0.1 eV per atom above the lowest, with another gap and another ranking of the magnetic orders. In our tests against measurement, r²SCAN bound trivalent americium too weakly, by about 0.8 eV for each Am atom, and tetravalent by 0.4. So it can make americium divalent where it really isn't.", "The ground state's moments on americium are the spins alone, without the orbital moments that spin–orbit coupling brings. In trivalent americium, the usual kind, the orbital moment cancels the spin, so americium may really have no moment.", "r²SCAN puts the filled 5f levels of americium too high and the empty ones too low, which can close a gap, and then makes its magnetic order unreliable.", "r²SCAN can give a metal moments that are too large, or that the real one lacks, and can choose the wrong order."], "values": {"filled_shells": {"Am 6d": {"electrons_per_atom": 1.9, "centre_eV": null, "lower_mark_eV": null, "upper_mark_eV": -1.5}, "Am 5f": {"electrons_per_atom": 6.5, "centre_eV": -0.64, "lower_mark_eV": -1.5, "upper_mark_eV": -0.3}, "Se 4p": {"electrons_per_atom": 4.2, "centre_eV": -2.89, "lower_mark_eV": -5.1, "upper_mark_eV": -1.1}, "S 3p": {"electrons_per_atom": 4.5, "centre_eV": -2.75, "lower_mark_eV": -4.0, "upper_mark_eV": -1.5}}, "states_at_the_fermi_level_per_eV_per_atom": 0.98, "mean_states_per_eV_per_atom_in_ranges_from_the_fermi_level": {"−1.5 to 0 eV": 1.62, "−0.3 to 0 eV": 1.13, "0 to 0.3 eV": 0.77, "0 to 1.5 eV": 0.24}, "shares_at_the_fermi_level_percent": {"Am 5f": 67, "Se 4p": 23, "Am 6d": 4, "S 3p": 3, "the rest": 3}, "states_at_the_fermi_level_per_eV_per_atom_of_its_element": {"Am 6d": 0.13, "Am 5f": 1.96, "Se 4p": 0.38, "S 3p": 0.36}}, "structure": {"cell": {"a": 4.117, "b": 8.191, "c": 8.51, "alpha": 90.15, "beta": 90.03, "gamma": 90.04}, "sites": [["Am", "1a", 0, 0, 0], ["Am", "1a", 0.0205, 0.4998, 0.0119], ["Am", "1a", 0.4928, 0.7647, 0.5812], ["Am", "1a", 0.5237, 0.2501, 0.5812], ["Se", "1a", 0.0155, 0.5049, 0.6584], ["Se", "1a", 0.0617, 0.2458, 0.2961], ["Se", "1a", 0.452, 0.0089, 0.2908], ["Se", "1a", 0.5039, 0.7512, 0.9298], ["Se", "1a", 0.5147, 0.2521, 0.9305], ["Se", "1a", 0.5619, 0.5101, 0.2951], ["Se", "1a", 0.9527, 0.7486, 0.2956], ["S", "1a", 0.0013, 0.0045, 0.6575]], "relaxed_in": "r²SCAN", "starting_structure": "a guess, made by putting other elements into another crystal's structure, with its cell estimated from like compounds, by learned potentials and a fit to DFT's volumes"}, "ground_state": {"method": "r²SCAN", "program": "our DFT code", "energy_above_hull_meV_per_atom": 4, "magnetic_order": "ferromagnetic"}, "notes_on_the_results": {"notes": ["Part of Am 6d lies far down, among the s bands, which pull its lower mark down to −12.9 eV, and can pull its centre too, which comes out at −4.80 eV, so neither is given as a value.", "Within 1.5 eV of the Fermi level the density of states, per eV and atom and averaged over about 0.1 eV, is highest (3.41) at −0.75 eV. It stays above half of that from −0.88 to −0.28 eV. Within 1.5 eV of the Fermi level it is lowest (0.009) at +1.05 eV."]}, "run_times": {"this_property": ["Our DFT code, r²SCAN single point with density of states (12 atoms, 180 k-points, 1,024-point k-mesh for the density of states, spin-polarised): 18 min on 16 vCPUs (Intel Xeon)."]}}